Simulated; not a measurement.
{"material": "amorphous Ta₂O₅ on InSb", "family": "amorphous insulators on silicon, germanium and other cubic channels", "design": {"channel": "InSb", "host": "Ta", "guest": null, "share": 0.1, "nitrogen": 0}, "what": "one periodic stack of amorphous Ta₂O₅ and InSb(001), with two interfaces", "formula": "In48Ta48O132Sb40", "method": "A stack is periodic, with two abrupt interfaces on InSb(001), and has no native oxide, interlayer, hydrogen or fixed charge. Both of the channel's faces end in In. The insulator has just enough extra anions to take the electrons of the faces' cut bonds. The insulator was melted and quenched between the faces by the learned potential PET-MAD, with every mass set to 25 u, under restraints that keep the channel whole, its back bonds free of anions, the anions apart and the film unpolarised. Then r²SCAN relaxed it for up to about eight steps at one k-point, with the channel's inner planes held, and lined up the two sides by the potentials at their atoms. The insulator's edges are medians over 6 cells of the glass alone, which PET-MAD quenched and r²SCAN relaxed. They are from PBE0 with 1/ε∞ of exact exchange, in one snapshot of PET-MAD's zero-point and 300 K vibrations. The channel's edges are HSE06's at r²SCAN's lattice, with the valence edge raised as spin–orbit coupling raises r²SCAN's. The code is our DFT code, but for the channel's lattice and spin–orbit shift and the glass's ε∞, which are VASP's.", "check_against_measurements": {"summary": "This method failed its check, against internal photoemission from one group on 12 channels and photoemission from seven groups on silicon. Between channels, a change in the insulator's conduction edge over the channel's valence edge was 0.68 eV off (root mean square), where 0.5 was allowed and predicting no change gives 0.70. A change of insulator was 0.69 eV off for electrons, against 0.64, and 0.87 for holes, against 0.92. Without silica, both were about twice as far off as predicting no change. Against internal photoemission, the conduction edges of insulators other than silica lay 0.5 eV too low on silicon, on average, and 0.5 eV too high on germanium. Barriers for holes were 0.7 eV too high on average, and Al₂O₃'s and HfO₂'s on silicon 0.9 to 2.3 eV too high. Nine of the alloy channels weren't compared, SiGe among them. The channel's gap, which the barrier for electrons subtracts, is unchecked, as are the density, the permittivity and the bonds.", "properties": {}}, "caveats": ["The potential feels no long-range field, and it sets where the ions near the interface end up, and so the interface's dipole. Melting eight pairs again in r²SCAN moved their mean barriers by up to 0.7 eV, and the standard errors leave that out.", "A stack has a gap if r²SCAN gives it over 0.3 eV at its one k-point. The others are averaged in, and the mean is unsound if they are the majority.", "By our own rule, a cell is partly crystallised if its cations' strongest Bragg peak is over half a perfect crystal's. Glassy ones have 0.15 to 0.4 of it, and some lie between.", "The hybrid's gaps of these glasses can miss those of real films by about 2 eV either way. Silica's is 9.9 eV against a measured 8.9 (Afanas'ev and Stesmans, 2000)."], "caution": "Some of these results are doubtful; see the notes after them.", "this_stack": {"electron_barrier_ev": 2.453, "hole_barrier_ev": 3.21, "r2scan_gap_at_one_k_point_ev": 0.848}, "mean_of_all_stacks": {"electron_barrier_ev": 2.352, "hole_barrier_ev": 3.311, "percent_with_a_gap": 100.0}, "partly_crystallised": false, "strongest_bragg_peak_of_the_cations": 0.208, "mean_atom_of_the_channel_faces": {"bonds_to_insulator_anions": 2.312, "bonds_to_insulator_cations": 0.062, "bonds_along_the_face": 0.0, "share_with_under_four_bonds": 0.0}, "largest_force_left_ev_angstrom": 0.123, "quench_ps": 14.1, "structure_from_learned_potential": {"lattice_angstrom": [[13.113, 0.0, 0.0], [0.0, 13.113, 0.0], [0.0, 0.0, 34.897]], "sites_fractional": [["In", 0.9956, 0.0324, 0.4512], ["In", 0.1969, 0.2329, 0.4753], ["In", 0.9717, 0.4682, 0.4704], ["In", 0.2597, 0.7771, 0.4726], ["In", 0.468, 0.9692, 0.4886], ["In", 0.7568, 0.3007, 0.4709], ["In", 0.4329, 0.4782, 0.4713], ["In", 0.753, 0.7643, 0.4705], ["Sb", 0.1177, 0.3757, 0.4216], ["Sb", 0.3624, 0.1173, 0.4324], ["Sb", 0.1192, 0.8749, 0.4209], ["Sb", 0.3606, 0.633, 0.4198], ["Sb", 0.6068, 0.3922, 0.4241], ["Sb", 0.853, 0.1542, 0.4165], ["Sb", 0.6182, 0.8906, 0.4274], ["Sb", 0.8693, 0.622, 0.4269], ["In", 0.0008, 0.2524, 0.3731], ["In", 0.2516, 0.003, 0.3769], ["In", 0.9946, 0.7434, 0.3767], ["In", 0.249, 0.5, 0.3747], ["In", 0.4948, 0.2442, 0.3802], ["In", 0.7463, 0.0004, 0.376], ["In", 0.5031, 0.7528, 0.3781], ["In", 0.7449, 0.4991, 0.3768], ["Sb", 0.125, 0.125, 0.3288], ["Sb", 0.375, 0.375, 0.3288], ["Sb", 0.125, 0.625, 0.3288], ["Sb", 0.375, 0.875, 0.3288], ["Sb", 0.625, 0.125, 0.3288], ["Sb", 0.875, 0.375, 0.3288], ["Sb", 0.625, 0.625, 0.3288], ["Sb", 0.875, 0.875, 0.3288], ["In", 0.0, 0.0, 0.2818], ["In", 0.25, 0.25, 0.2818], ["In", 0.0, 0.5, 0.2818], ["In", 0.25, 0.75, 0.2818], ["In", 0.5, 0.0, 0.2818], ["In", 0.75, 0.25, 0.2818], ["In", 0.5, 0.5, 0.2818], ["In", 0.75, 0.75, 0.2818], ["Sb", 0.125, 0.375, 0.2348], ["Sb", 0.375, 0.125, 0.2348], ["Sb", 0.125, 0.875, 0.2348], ["Sb", 0.375, 0.625, 0.2348], ["Sb", 0.625, 0.375, 0.2348], ["Sb", 0.875, 0.125, 0.2348], ["Sb", 0.625, 0.875, 0.2348], ["Sb", 0.875, 0.625, 0.2348], ["In", 0.0, 0.25, 0.1879], ["In", 0.25, 0.0, 0.1879], ["In", 0.0, 0.75, 0.1879], ["In", 0.25, 0.5, 0.1879], ["In", 0.5, 0.25, 0.1879], ["In", 0.75, 0.0, 0.1879], ["In", 0.5, 0.75, 0.1879], ["In", 0.75, 0.5, 0.1879], ["Sb", 0.125, 0.125, 0.1409], ["Sb", 0.375, 0.375, 0.1409], ["Sb", 0.125, 0.625, 0.1409], ["Sb", 0.375, 0.875, 0.1409], ["Sb", 0.625, 0.125, 0.1409], ["Sb", 0.875, 0.375, 0.1409], ["Sb", 0.625, 0.625, 0.1409], ["Sb", 0.875, 0.875, 0.1409], ["In", 0.9981, 0.0022, 0.0946], ["In", 0.258, 0.2458, 0.0936], ["In", 0.9889, 0.5092, 0.0947], ["In", 0.2351, 0.7665, 0.0966], ["In", 0.4946, 0.0067, 0.0942], ["In", 0.743, 0.2549, 0.0933], ["In", 0.5072, 0.4912, 0.0919], ["In", 0.7455, 0.7551, 0.0962], ["Sb", 0.1298, 0.3877, 0.0558], ["Sb", 0.3804, 0.1297, 0.043], ["Sb", 0.1229, 0.8865, 0.0432], ["Sb", 0.3708, 0.6373, 0.0593], ["Sb", 0.633, 0.3776, 0.0369], ["Sb", 0.9055, 0.1641, 0.0565], ["Sb", 0.6454, 0.9004, 0.0532], ["Sb", 0.8698, 0.639, 0.0474], ["In", 0.022, 0.299, 0.9963], ["In", 0.214, 0.0499, 0.9997], ["In", 0.008, 0.7461, 0.9993], ["In", 0.2182, 0.5503, 0.0156], ["In", 0.4937, 0.2607, 0.9882], ["In", 0.7989, 0.0207, 0.0166], ["In", 0.4945, 0.7764, 0.0239], ["In", 0.7831, 0.5032, 0.9943], ["O", 0.2539, 0.9969, 0.8726], ["O", 0.9233, 0.3819, 0.5809], ["O", 0.8192, 0.4473, 0.8948], ["O", 0.77, 0.1348, 0.8445], ["O", 0.6959, 0.5649, 0.9479], ["O", 0.2753, 0.4671, 0.4937], ["O", 0.2465, 0.2227, 0.9327], ["O", 0.3372, 0.316, 0.0006], ["Ta", 0.877, 0.7462, 0.7521], ["O", 0.7448, 0.3087, 0.7848], ["O", 0.6794, 0.5547, 0.8402], ["O", 0.7485, 0.1166, 0.6193], ["O", 0.5059, 0.5745, 0.6292], ["O", 0.5006, 0.0439, 0.7079], ["O", 0.3896, 0.705, 0.6953], ["O", 0.0676, 0.0228, 0.9127], ["Ta", 0.7038, 0.148, 0.9313], ["O", 0.4665, 0.6014, 0.506], ["Ta", 0.1109, 0.0071, 0.859], ["O", 0.4538, 0.3391, 0.5009], ["O", 0.5861, 0.7956, 0.8323], ["O", 0.4763, 0.6119, 0.8332], ["Ta", 0.9786, 0.0957, 0.9455], ["O", 0.4819, 0.6985, 0.5766], ["Ta", 0.3203, 0.8198, 0.6689], ["O", 0.4336, 0.3453, 0.9356], ["O", 0.4348, 0.8943, 0.6653], ["O", 0.2071, 0.0655, 0.7364], ["O", 0.8807, 0.3639, 0.4957], ["Ta", 0.9728, 0.9361, 0.705], ["O", 0.0878, 0.6021, 0.9847], ["O", 0.2402, 0.9082, 0.6364], ["O", 0.7775, 0.1069, 0.7708], ["Ta", 0.8891, 0.3084, 0.9029], ["O", 0.9098, 0.0099, 0.5862], ["O", 0.558, 0.1841, 0.6579], ["O", 0.4573, 0.1114, 0.517], ["Ta", 0.6285, 0.3499, 0.7527], ["O", 0.0123, 0.2137, 0.8988], ["Ta", 0.2973, 0.1076, 0.9036], ["O", 0.077, 0.9427, 0.6702], ["Ta", 0.8804, 0.9403, 0.5361], ["O", 0.3205, 0.5736, 0.5622], ["Ta", 0.7295, 0.5563, 0.6921], ["O", 0.604, 0.4234, 0.898], ["Ta", 0.0614, 0.3691, 0.5603], ["O", 0.9195, 0.609, 0.9316], ["O", 0.3689, 0.2153, 0.725], ["O", 0.0349, 0.1063, 0.6339], ["O", 0.7396, 0.96, 0.5524], ["Ta", 0.6243, 0.9247, 0.5796], ["Ta", 0.0624, 0.1084, 0.7598], ["O", 0.6563, 0.0417, 0.8945], ["O", 0.9869, 0.714, 0.7834], ["O", 0.0337, 0.9116, 0.5374], ["O", 0.7711, 0.772, 0.9546], ["O", 0.1229, 0.5511, 0.9059], ["O", 0.0823, 0.4805, 0.6585], ["Ta", 0.6623, 0.6847, 0.8159], ["O", 0.2963, 0.5092, 0.967], ["O", 0.001, 0.3994, 0.9089], ["O", 0.1677, 0.8132, 0.7918], ["O", 0.8529, 0.8182, 0.5122], ["O", 0.2899, 0.4919, 0.8155], ["Ta", 0.2929, 0.3738, 0.9548], ["O", 0.1413, 0.6284, 0.8372], ["Ta", 0.823, 0.0023, 0.8632], ["O", 0.1254, 0.3845, 0.8522], ["O", 0.7154, 0.4433, 0.7284], ["O", 0.7118, 0.3096, 0.6078], ["O", 0.7619, 0.9444, 0.8198], ["Ta", 0.4287, 0.5038, 0.8043], ["O", 0.5314, 0.2646, 0.5777], ["O", 0.9771, 0.7956, 0.9451], ["O", 0.9576, 0.7912, 0.7087], ["O", 0.5764, 0.0686, 0.5847], ["O", 0.6591, 0.7868, 0.5901], ["O", 0.9687, 0.1807, 0.7914], ["O", 0.4432, 0.0218, 0.9103], ["O", 0.5798, 0.7945, 0.7061], ["Ta", 0.8882, 0.0859, 0.6302], ["O", 0.9322, 0.4416, 0.9799], ["O", 0.9656, 0.0839, 0.7218], ["O", 0.6346, 0.7318, 0.5075], ["O", 0.1778, 0.0433, 0.5796], ["O", 0.9188, 0.0011, 0.9774], ["Ta", 0.5078, 0.1884, 0.711], ["O", 0.588, 0.6889, 0.9894], ["Ta", 0.5034, 0.3262, 0.8865], ["Ta", 0.7073, 0.5266, 0.8933], ["O", 0.2391, 0.1161, 0.6618], ["O", 0.8426, 0.0923, 0.9132], ["O", 0.5807, 0.2254, 0.8579], ["O", 0.3082, 0.7205, 0.628], ["O", 0.5638, 0.1966, 0.9328], ["O", 0.1196, 0.2801, 0.5262], ["O", 0.8295, 0.8833, 0.8936], ["Ta", 0.5758, 0.9277, 0.6866], ["O", 0.4552, 0.7778, 0.7667], ["O", 0.8072, 0.4559, 0.6604], ["Ta", 0.7264, 0.9771, 0.7659], ["O", 0.7141, 0.6331, 0.6465], ["O", 0.9568, 0.0183, 0.8486], ["O", 0.3965, 0.8066, 0.8446], ["O", 0.2514, 0.8566, 0.7163], ["Ta", 0.0703, 0.7451, 0.8277], ["O", 0.7869, 0.7332, 0.7963], ["O", 0.1028, 0.8665, 0.8575], ["O", 0.7447, 0.6784, 0.8921], ["O", 0.0646, 0.487, 0.5213], ["Ta", 0.5023, 0.7272, 0.5227], ["O", 0.6216, 0.9359, 0.6369], ["O", 0.5568, 0.8492, 0.9394], ["O", 0.7534, 0.2801, 0.9229], ["Ta", 0.3752, 0.6043, 0.6104], ["O", 0.5249, 0.8941, 0.5424], ["Ta", 0.1567, 0.0275, 0.6341], ["O", 0.5901, 0.9364, 0.7756], ["Ta", 0.4203, 0.6946, 0.8773], ["Ta", 0.2352, 0.2002, 0.7068], ["Ta", 0.1469, 0.9915, 0.5304], ["O", 0.1624, 0.4684, 0.5789], ["O", 0.3438, 0.9425, 0.7858], ["O", 0.086, 0.1378, 0.9813], ["O", 0.4422, 0.3988, 0.8491], ["Ta", 0.8362, 0.3567, 0.6233], ["O", 0.656, 0.2275, 0.5091], ["O", 0.8434, 0.8914, 0.7505], ["O", 0.8125, 0.6411, 0.7234], ["O", 0.4231, 0.5689, 0.7566], ["O", 0.4983, 0.0124, 0.8335], ["O", 0.8886, 0.2397, 0.644], ["O", 0.8938, 0.0328, 0.4985], ["O", 0.1077, 0.3083, 0.6064], ["O", 0.9591, 0.7302, 0.864], ["O", 0.5907, 0.198, 0.754], ["O", 0.1908, 0.6726, 0.5095], ["O", 0.538, 0.4137, 0.7848], ["Ta", 0.6201, 0.6478, 0.604], ["Ta", 0.421, 0.8987, 0.9419], ["Ta", 0.2166, 0.9232, 0.7621], ["O", 0.6932, 0.98, 0.712], ["Ta", 0.4726, 0.8776, 0.8036], ["O", 0.5477, 0.3327, 0.7076], ["O", 0.0608, 0.9465, 0.7506], ["Ta", 0.6428, 0.7205, 0.9427], ["O", 0.7055, 0.1082, 0.9808], ["O", 0.3189, 0.5982, 0.8822], ["O", 0.3655, 0.7843, 0.9196], ["O", 0.879, 0.2946, 0.85], ["O", 0.6092, 0.651, 0.7705], ["O", 0.8732, 0.9855, 0.6673], ["O", 0.2924, 0.0148, 0.9488], ["O", 0.3003, 0.5021, 0.6359], ["O", 0.2627, 0.3971, 0.8974], ["O", 0.9186, 0.2338, 0.9578], ["Ta", 0.1352, 0.297, 0.8956], ["Ta", 0.1796, 0.4138, 0.6365], ["O", 0.1364, 0.3654, 0.954], ["O", 0.5909, 0.5839, 0.7019], ["O", 0.1167, 0.0878, 0.4919], ["O", 0.2241, 0.3181, 0.6769], ["O", 0.133, 0.0409, 0.8053], ["Ta", 0.8784, 0.7538, 0.9106], ["Ta", 0.6208, 0.1848, 0.6108], ["Ta", 0.022, 0.5216, 0.9435], ["Ta", 0.5225, 0.2347, 0.5249], ["Ta", 0.2079, 0.5436, 0.5287], ["Ta", 0.4994, 0.6763, 0.7281], ["O", 0.1833, 0.1705, 0.8707], ["O", 0.542, 0.6622, 0.9043], ["O", 0.2479, 0.9121, 0.5118], ["O", 0.4053, 0.1875, 0.8807], ["Ta", 0.8313, 0.2126, 0.8069], ["O", 0.6685, 0.5639, 0.5702], ["O", 0.1232, 0.2322, 0.7393], ["O", 0.4048, 0.8836, 0.9939], ["Ta", 0.2072, 0.5076, 0.863], ["Ta", 0.5304, 0.0936, 0.873], ["O", 0.4141, 0.8094, 0.4903]]}, "structure_after_r2scan": {"lattice_angstrom": [[13.113, 0.0, 0.0], [0.0, 13.113, 0.0], [0.0, 0.0, 34.897]], "sites_fractional": [["In", 0.0055, 0.0192, 0.4503], ["In", 0.2086, 0.2133, 0.4714], ["In", 0.9797, 0.454, 0.4683], ["In", 0.2702, 0.7554, 0.47], ["In", 0.4804, 0.9449, 0.4874], ["In", 0.7657, 0.2808, 0.4685], ["In", 0.4456, 0.4546, 0.4695], ["In", 0.7606, 0.7495, 0.4667], ["Sb", 0.1277, 0.3646, 0.4207], ["Sb", 0.3688, 0.1014, 0.4311], ["Sb", 0.1242, 0.8609, 0.4207], ["Sb", 0.3717, 0.6178, 0.419], ["Sb", 0.6144, 0.3777, 0.4234], ["Sb", 0.8644, 0.1434, 0.4159], ["Sb", 0.6258, 0.8817, 0.4268], ["Sb", 0.8759, 0.6088, 0.425], ["In", 0.0024, 0.2532, 0.3721], ["In", 0.2471, 0.9976, 0.3763], ["In", 0.9925, 0.7399, 0.3758], ["In", 0.2471, 0.498, 0.3741], ["In", 0.4916, 0.2386, 0.3798], ["In", 0.7466, 0.9991, 0.3754], ["In", 0.5029, 0.7506, 0.3778], ["In", 0.7434, 0.4957, 0.3759], ["Sb", 0.125, 0.125, 0.3288], ["Sb", 0.375, 0.375, 0.3288], ["Sb", 0.125, 0.625, 0.3288], ["Sb", 0.375, 0.875, 0.3288], ["Sb", 0.625, 0.125, 0.3288], ["Sb", 0.875, 0.375, 0.3288], ["Sb", 0.625, 0.625, 0.3288], ["Sb", 0.875, 0.875, 0.3288], ["In", 0.0, 0.0, 0.2818], ["In", 0.25, 0.25, 0.2818], ["In", 0.0, 0.5, 0.2818], ["In", 0.25, 0.75, 0.2818], ["In", 0.5, 0.0, 0.2818], ["In", 0.75, 0.25, 0.2818], ["In", 0.5, 0.5, 0.2818], ["In", 0.75, 0.75, 0.2818], ["Sb", 0.125, 0.375, 0.2348], ["Sb", 0.375, 0.125, 0.2348], ["Sb", 0.125, 0.875, 0.2348], ["Sb", 0.375, 0.625, 0.2348], ["Sb", 0.625, 0.375, 0.2348], ["Sb", 0.875, 0.125, 0.2348], ["Sb", 0.625, 0.875, 0.2348], ["Sb", 0.875, 0.625, 0.2348], ["In", 0.0, 0.25, 0.1879], ["In", 0.25, 0.0, 0.1879], ["In", 0.0, 0.75, 0.1879], ["In", 0.25, 0.5, 0.1879], ["In", 0.5, 0.25, 0.1879], ["In", 0.75, 0.0, 0.1879], ["In", 0.5, 0.75, 0.1879], ["In", 0.75, 0.5, 0.1879], ["Sb", 0.125, 0.125, 0.1409], ["Sb", 0.375, 0.375, 0.1409], ["Sb", 0.125, 0.625, 0.1409], ["Sb", 0.375, 0.875, 0.1409], ["Sb", 0.625, 0.125, 0.1409], ["Sb", 0.875, 0.375, 0.1409], ["Sb", 0.625, 0.625, 0.1409], ["Sb", 0.875, 0.875, 0.1409], ["In", 0.0026, 0.9981, 0.0941], ["In", 0.2613, 0.2421, 0.093], ["In", 0.9954, 0.5026, 0.0943], ["In", 0.2426, 0.7589, 0.0955], ["In", 0.5028, 0.9993, 0.0942], ["In", 0.7483, 0.2501, 0.0931], ["In", 0.5087, 0.4904, 0.0921], ["In", 0.7549, 0.7454, 0.0956], ["Sb", 0.1338, 0.3816, 0.053], ["Sb", 0.3805, 0.1157, 0.0427], ["Sb", 0.1242, 0.874, 0.0415], ["Sb", 0.3733, 0.63, 0.0546], ["Sb", 0.6375, 0.3744, 0.0371], ["Sb", 0.9074, 0.1565, 0.0534], ["Sb", 0.6523, 0.8903, 0.0522], ["Sb", 0.8768, 0.6282, 0.0445], ["In", 0.0275, 0.284, 0.9944], ["In", 0.2239, 0.0273, 0.9968], ["In", 0.0154, 0.7311, 0.9951], ["In", 0.2254, 0.5376, 0.0095], ["In", 0.4878, 0.2601, 0.9946], ["In", 0.804, 0.0074, 0.0141], ["In", 0.5065, 0.7644, 0.0213], ["In", 0.7891, 0.4892, 0.992], ["O", 0.2596, 0.9764, 0.8695], ["O", 0.9368, 0.3609, 0.5767], ["O", 0.8279, 0.4203, 0.8911], ["O", 0.7695, 0.1099, 0.8381], ["O", 0.7066, 0.5475, 0.9438], ["O", 0.2882, 0.4468, 0.4903], ["O", 0.2577, 0.2032, 0.9296], ["O", 0.3353, 0.3162, 0.0009], ["Ta", 0.8893, 0.716, 0.7491], ["O", 0.7585, 0.2861, 0.782], ["O", 0.6882, 0.525, 0.8374], ["O", 0.7587, 0.0906, 0.6232], ["O", 0.5242, 0.5456, 0.6259], ["O", 0.5153, 0.0194, 0.7058], ["O", 0.4047, 0.6738, 0.6945], ["O", 0.0738, 0.0003, 0.9102], ["Ta", 0.7124, 0.1256, 0.9283], ["O", 0.4838, 0.5786, 0.5028], ["Ta", 0.1168, 0.9851, 0.8565], ["O", 0.4656, 0.313, 0.4993], ["O", 0.5995, 0.7743, 0.8294], ["O", 0.4852, 0.59, 0.8316], ["Ta", 0.9889, 0.0757, 0.9437], ["O", 0.4977, 0.6721, 0.5746], ["Ta", 0.3316, 0.7872, 0.6695], ["O", 0.4424, 0.3169, 0.9358], ["O", 0.4429, 0.8653, 0.6678], ["O", 0.2175, 0.0377, 0.7337], ["O", 0.8877, 0.3493, 0.4924], ["Ta", 0.9852, 0.9029, 0.7017], ["O", 0.0912, 0.5857, 0.9791], ["O", 0.2549, 0.8734, 0.6342], ["O", 0.7909, 0.0813, 0.7659], ["Ta", 0.8961, 0.2818, 0.9014], ["O", 0.9159, 0.9967, 0.5819], ["O", 0.5652, 0.1621, 0.6551], ["O", 0.4674, 0.0865, 0.5139], ["Ta", 0.6381, 0.3235, 0.7505], ["O", 0.0239, 0.1907, 0.8982], ["Ta", 0.3073, 0.0877, 0.9], ["O", 0.0915, 0.9086, 0.6677], ["Ta", 0.8909, 0.9189, 0.5325], ["O", 0.3349, 0.5554, 0.5585], ["Ta", 0.7433, 0.5256, 0.6898], ["O", 0.6143, 0.3981, 0.8967], ["Ta", 0.0745, 0.3479, 0.5562], ["O", 0.9235, 0.5877, 0.925], ["O", 0.3789, 0.1872, 0.723], ["O", 0.0506, 0.0716, 0.632], ["O", 0.7497, 0.9297, 0.549], ["Ta", 0.6354, 0.8998, 0.578], ["Ta", 0.0704, 0.0809, 0.7554], ["O", 0.6707, 0.0186, 0.8896], ["O", 0.0016, 0.6879, 0.7797], ["O", 0.0431, 0.8921, 0.5346], ["O", 0.7789, 0.7496, 0.9491], ["O", 0.1283, 0.5277, 0.9018], ["O", 0.1026, 0.4553, 0.6538], ["Ta", 0.6791, 0.6614, 0.8166], ["O", 0.3009, 0.495, 0.9604], ["O", 0.0085, 0.375, 0.9062], ["O", 0.1794, 0.7916, 0.7913], ["O", 0.867, 0.7993, 0.5064], ["O", 0.301, 0.4666, 0.8131], ["Ta", 0.2989, 0.3575, 0.9518], ["O", 0.1486, 0.6027, 0.8332], ["Ta", 0.8284, 0.9836, 0.8597], ["O", 0.1336, 0.3621, 0.8493], ["O", 0.7286, 0.4077, 0.7229], ["O", 0.7293, 0.2801, 0.6021], ["O", 0.7781, 0.9186, 0.8154], ["Ta", 0.4412, 0.4791, 0.8037], ["O", 0.5434, 0.2397, 0.5762], ["O", 0.9848, 0.7731, 0.9401], ["O", 0.9685, 0.7583, 0.705], ["O", 0.598, 0.0479, 0.5797], ["O", 0.6736, 0.7626, 0.5892], ["O", 0.9788, 0.158, 0.7859], ["O", 0.4522, 0.0003, 0.9045], ["O", 0.5946, 0.7652, 0.7031], ["Ta", 0.9021, 0.0593, 0.6286], ["O", 0.9353, 0.4244, 0.9757], ["O", 0.9742, 0.0526, 0.7174], ["O", 0.6463, 0.7143, 0.5047], ["O", 0.1955, 0.013, 0.5777], ["O", 0.9204, 0.9823, 0.9737], ["Ta", 0.5179, 0.1639, 0.7085], ["O", 0.5952, 0.6731, 0.9859], ["Ta", 0.5138, 0.3, 0.8852], ["Ta", 0.7167, 0.501, 0.8904], ["O", 0.2554, 0.0825, 0.6595], ["O", 0.8523, 0.0817, 0.9084], ["O", 0.5841, 0.2069, 0.8503], ["O", 0.3242, 0.6872, 0.6275], ["O", 0.5753, 0.1712, 0.9213], ["O", 0.1268, 0.2594, 0.5208], ["O", 0.8387, 0.8641, 0.8895], ["Ta", 0.5881, 0.9005, 0.6858], ["O", 0.4702, 0.7548, 0.7641], ["O", 0.8209, 0.4282, 0.6559], ["Ta", 0.7416, 0.9504, 0.7621], ["O", 0.7282, 0.6054, 0.6447], ["O", 0.9624, 0.0061, 0.8457], ["O", 0.4084, 0.7856, 0.8417], ["O", 0.2602, 0.826, 0.7158], ["Ta", 0.0786, 0.7207, 0.8248], ["O", 0.8011, 0.7069, 0.7939], ["O", 0.1047, 0.8459, 0.8546], ["O", 0.7501, 0.6581, 0.8849], ["O", 0.0763, 0.468, 0.5187], ["Ta", 0.5154, 0.7041, 0.5207], ["O", 0.6214, 0.9125, 0.6347], ["O", 0.5664, 0.8304, 0.9341], ["O", 0.7606, 0.26, 0.9228], ["Ta", 0.3925, 0.5763, 0.6074], ["O", 0.5337, 0.8697, 0.5424], ["Ta", 0.173, 0.9931, 0.6321], ["O", 0.6044, 0.9108, 0.7705], ["Ta", 0.4265, 0.6744, 0.8751], ["Ta", 0.247, 0.1705, 0.7033], ["Ta", 0.1592, 0.9683, 0.5282], ["O", 0.1796, 0.4432, 0.5748], ["O", 0.358, 0.9182, 0.7823], ["O", 0.0951, 0.1156, 0.979], ["O", 0.4533, 0.3775, 0.8486], ["Ta", 0.8518, 0.3303, 0.6189], ["O", 0.6656, 0.2048, 0.5058], ["O", 0.8558, 0.8611, 0.7463], ["O", 0.8263, 0.6078, 0.7214], ["O", 0.438, 0.5428, 0.7553], ["O", 0.5146, 0.9903, 0.8289], ["O", 0.9069, 0.2137, 0.639], ["O", 0.8986, 0.0139, 0.4957], ["O", 0.1236, 0.2828, 0.6013], ["O", 0.9643, 0.7081, 0.8591], ["O", 0.6056, 0.1732, 0.7504], ["O", 0.2003, 0.6511, 0.5068], ["O", 0.5506, 0.3894, 0.7834], ["Ta", 0.6372, 0.6224, 0.6017], ["Ta", 0.4301, 0.8811, 0.9378], ["Ta", 0.2286, 0.8986, 0.7609], ["O", 0.7102, 0.9519, 0.7075], ["Ta", 0.4875, 0.855, 0.8011], ["O", 0.5528, 0.3095, 0.7064], ["O", 0.0716, 0.9186, 0.7471], ["Ta", 0.6479, 0.7015, 0.9389], ["O", 0.7047, 0.084, 0.9775], ["O", 0.323, 0.5804, 0.8786], ["O", 0.3733, 0.7648, 0.9171], ["O", 0.8885, 0.2603, 0.8487], ["O", 0.623, 0.6297, 0.7711], ["O", 0.8896, 0.9496, 0.6622], ["O", 0.3037, 0.9962, 0.9457], ["O", 0.3218, 0.4665, 0.63], ["O", 0.2731, 0.3772, 0.8941], ["O", 0.9276, 0.2134, 0.9559], ["Ta", 0.1439, 0.2759, 0.8934], ["Ta", 0.1975, 0.3846, 0.6322], ["O", 0.145, 0.3435, 0.9512], ["O", 0.6062, 0.5558, 0.7014], ["O", 0.1292, 0.0671, 0.4903], ["O", 0.2393, 0.286, 0.6718], ["O", 0.1398, 0.0151, 0.8022], ["Ta", 0.8845, 0.7331, 0.906], ["Ta", 0.6351, 0.1608, 0.6092], ["Ta", 0.0257, 0.5021, 0.9389], ["Ta", 0.534, 0.2091, 0.5234], ["Ta", 0.2213, 0.5228, 0.5259], ["Ta", 0.5148, 0.6487, 0.7279], ["O", 0.1917, 0.1505, 0.868], ["O", 0.5483, 0.6401, 0.9017], ["O", 0.2579, 0.8878, 0.5086], ["O", 0.4134, 0.1659, 0.8761], ["Ta", 0.8418, 0.1873, 0.8031], ["O", 0.6881, 0.5427, 0.567], ["O", 0.1304, 0.2028, 0.7331], ["O", 0.4195, 0.8703, 0.99], ["Ta", 0.2153, 0.4843, 0.8594], ["Ta", 0.5445, 0.0748, 0.8685], ["O", 0.4271, 0.7864, 0.4885]]}, "definitions": "The barrier for holes is the channel's valence edge less the insulator's, and that for electrons is the insulator's conduction edge less the channel's. By our own rule, the glass's valence edge passes over one filled level for every 20 anions, which in oxides usually puts it 0.2 to 0.7 eV under the highest, and with nitrogen can put it further. Its conduction edge passes over up to as many empty levels that are spread over fewer than ten atoms.", "notes_on_the_results": {"caveats": ["The channel has next to no gap in this calculation, and any that the real one has would lower the barrier for electrons."]}, "run_times": ["r²SCAN and HSE06 on the channel's crystal in our DFT code (8 atoms): 59 s on 16 vCPUs (AMD EPYC).", "melt, quench and vibrations of the glass with PET-MAD, 6 runs (98 atoms): 900 to 1,981 s each on 4 vCPUs (AMD EPYC, Intel Xeon).", "r²SCAN relaxation of the glass in our DFT code, 6 runs (98 atoms): 135 to 507 s each on 16 vCPUs (AMD EPYC, Intel Xeon).", "levels of the glass in our DFT code, once with HSE06 and twice with dielectric-dependent PBE0, 6 runs (98 atoms): 205 to 414 s each on 16 vCPUs (AMD EPYC).", "melt and quench of the insulator on the channel with PET-MAD, 10 runs (268 atoms): 643 to 1,866 s each on 16 vCPUs (AMD EPYC, Intel Xeon).", "r²SCAN relaxation of the stack in our DFT code, 10 runs (268 atoms): 347 to 1,043 s each on 16 vCPUs (AMD EPYC, Intel Xeon)."]}